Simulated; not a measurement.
{"fragment": "CH3CHCHCH2", "formula": "C4H7", "face": "Ru(10-15)", "about": "Part of a network of reactions for the thermal atomic layer deposition of Ru on itself. The slab was cut from the crystal at rev-vdW-DF2's lattice (a = 2.711, c = 4.276 Å), and is 7.2 Å thick, with its lowest 50% of atoms held. It has narrow (0001) terraces, between steps of both close-packed sorts. In rev-vdW-DF2's tests of this slab with Cl, CO and an adatom, a finer k-mesh than the energies' moved an energy of adsorption by up to 0.01 eV (0.6%), a wider cell (where the site was the same) by 0.01 eV (0.6%), and more held layers by 0.13 eV (7.0%), where the percentages are of those energies' mean size.", "method": "Plane-wave PAW DFT. rev-vdW-DF2 made the structures and vibrations, from starts that learned potentials proposed, and r²SCAN+rVV10, optB88-vdW and RPBE are single points on those structures. optB88-vdW is close kin to rev-vdW-DF2, so their agreement shows little, and RPBE has no dispersion, so it binds large fragments too weakly. A star marks what is adsorbed. Each fragment is alone in its cell on a clean face, where a film that grows is crowded and rough. Energies are electronic, with no zero-point energy unless they say so. The slab is Ru80, with its lowest 40 atoms held, in a cell of 1.35 nm² by 25 Å, with a dipole correction. Its k-mesh is 2×2 shifted for structures and 3×3 for energies, which are extrapolated from a Gaussian smearing of 0.2 eV. Each energy had a search for lower electronic states. rev-vdW-DF2's also tested for a magnet, and the other methods have spin only where it found one. Free molecules and solids were relaxed in rev-vdW-DF2 too, in cells and meshes of their own, and each method has one cutoff for them and the slab. Atoms count as bonded within 1.22 times the sum of their covalent radii plus 0.1 Å, and hollows of different stacking aren't told apart. Wavenumbers are with the slab held still, so by the reduced mass the stretch of a bond to one of its atoms is too low, by up to about half where that atom is much the lighter.", "search": "The learned potential PET-MAD relaxed 112 starts, which were made by docking it at random sites. It then tried 64 changes to the lowest. Another learned potential relaxed 144 more starts. DFT relaxed 5 of the proposed structures.", "known_errors": ["Against 9 binding energies of H, O and small molecules on Ru, Rh and Ir, derived from measurements, the mean absolute error was 0.33 eV (29% of the mean size) in rev-vdW-DF2, 0.49 (43%) in r²SCAN+rVV10, 0.33 (29%) in optB88-vdW and 0.29 (25%) in RPBE. In rev-vdW-DF2, all of them were too strong. RPBE's error is mostly that of NH₃ and two alkanes, which it binds too weakly or not at all. In rev-vdW-DF2, 7 differences between them of over 0.2 eV (0.61 on average) were 25% off, and 100% had the right sign. So rev-vdW-DF2 missed our pass mark (0.2 eV and 25%, with differences under 50% off and 85% right in sign). Trends between faces are barely tested. No measured case had a halogen, a precursor or a large ligand, or was on Mo or a compound.", "A random 75 early fragments were searched again, about three times as hard and from another seed. In rev-vdW-DF2 that found a state over 0.1 eV lower (3% of a mean formation energy) in 6 of them, by at most 0.8 eV. The larger ones among them had had about 50 to 65 starts on PET-MAD, where later ones have 112."], "first_starts_that_became_something_else_on_PET-MAD": {"CH3CHCHCH* + H*": 2, "CH3CHCCH2* + H*": 2}, "formation_energy_eV": {"reaction": "4 CH4(g) → CH3CHCHCH2* + 4.5 H2(g)", "rev-vdW-DF2": 1.55, "r²SCAN+rVV10": 1.7, "optB88-vdW": 1.55, "RPBE": 2.95, "range": "1.40 eV, 72% of their mean size (0.15 eV without RPBE)", "signs": "agree"}, "in_rev-vdW-DF2": {"bonded": "C to 1 Ru (×2); C to 2 Ru", "bonds_to_the_slab_Å": {"C1–Ru(s)": [2.12], "C4–Ru(s)": [2.45, 2.53], "C6–Ru(s)": [2.13]}, "own_bonds_Å": {"C1–C4": 1.45, "C4–C6": 1.44, "C6–C8": 1.51}, "bader_charge_e": -0.25, "bader_charges_e": {"C1": -0.17, "C4": -0.12, "C6": -0.13, "C8": 0.02}, "work_function_eV": {"clean": 4.87, "with_it": 4.45}, "d_band_centre_of_the_bonded_atoms_when_clean_eV": -1.32, "largest_move_of_a_slab_atom_Å": 0.08, "wavenumbers_cm-1": "59 81 93 160 211 280 283 412 463 485 632 804 847 888 891 970 990 1058 1144 1193 1271 1341 1386 1395 1423 1439 2776 2909 2978 2982 3003 3036 3058", "poses_and_their_eV_above_it_on_the_structures_mesh": [["C to 1 Ru (×2); C to 2 Ru", 0.0], ["C to 2 Ru (×2); C to 1 Ru (×2); H to 1 Ru", 0.02], ["C to 1 Ru (×3)", 0.05], ["C to 2 Ru (×2); C to 1 Ru", 0.26]], "structure_Å": "C1 0.00 0.00 1.85; H2 -1.09 -0.07 1.80; H3 0.36 0.84 2.45; C4 0.74 -1.24 1.98; H5 1.74 -1.18 2.42; C6 0.17 -2.55 1.81; H7 -0.92 -2.58 1.67; C8 0.73 -3.72 2.59; H9 0.49 -4.69 2.09; H10 1.82 -3.66 2.72; H11 0.27 -3.80 3.59; Ru(s) 0.81 0.22 -0.09; Ru(s) 1.09 -2.49 -0.10"}, "run_times": ["a search for a fragment's poses with the learned potential PET-MAD (91 atoms): 736 s on 16 vCPUs (AMD EPYC).", "relaxations with a learned potential, and not DFT (91 atoms): 27 s on one shared H100.", "rev-vdW-DF2 relaxation of a slab, 6 runs (80 to 91 atoms): 45 to 680 s each on 16 vCPUs (AMD EPYC, Intel Xeon).", "rev-vdW-DF2 single point on a slab, with a search for lower electronic states, 4 runs (80 to 91 atoms): 31 to 656 s each on 16 vCPUs (AMD EPYC, Intel Xeon).", "r²SCAN+rVV10 single point on a slab, with a search for lower electronic states, 2 runs (80 to 91 atoms): 170 to 454 s each on 16 vCPUs (AMD EPYC, Intel Xeon).", "optB88-vdW single point on a slab, with a search for lower electronic states, 2 runs (80 to 91 atoms): 45 to 102 s each on 16 vCPUs (AMD EPYC, Intel Xeon).", "RPBE single point on a slab, with a search for lower electronic states, 2 runs (80 to 91 atoms): 39 to 53 s each on 16 vCPUs (AMD EPYC).", "rev-vdW-DF2 force constants of an adsorbate by finite differences in the DFT code, 2 runs (91 atoms): 705 to 1,124 s each on 16 vCPUs (AMD EPYC)."]}